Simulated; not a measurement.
{"formula": "Ga8SbAs7", "space_group": "F-43m", "property": "point defect", "of": {"defect": "Tb on Ga's site", "site": ["Ga", "16e", 0.6247, 0.6247, 0.6247]}, "method": {"name": "r²SCAN supercell at one k-point, searched from several starting structures in PBEsol, corrected for its size, and set against HSE06's band edges, with the energies of the states that are stable or nearly so from a larger supercell of 128 atoms, with the 4f electrons of Tb held in the core, as many as Tb³⁺ has", "program": "VASP 6.6.1, with our DFT code for the band edges and the permittivity, and pydefect 0.10.1 for the correction", "known_error": "This sort of defect wasn't checked systematically, but donors' levels deeper than 0.1 eV were 0.4 eV from measured ones on average, and anion vacancies' 0.6 eV; any level at which the 4f shell of Tb gains or loses an electron is missing, and so is any charge that needs one; formation energies were 0.5 eV off for Schottky and Frenkel pairs, nearly all in halides, and a like calculation of neutral oxygen vacancies was 0.8 eV off; those tests had no larger supercell."}, "notes": ["The 4f electrons of Tb are held in the core, so any band edge, level or trapping that they would bring is left out.", "An electron that might trap itself beside it wasn't sought. Only the nearest neighbours are listed, so longer bonds may be left out. An element's sites are numbered in the order in which the structure lists them.", "The remaining notes are on the crystal's structure and ground state.", "With spin–orbit coupling a gap in r²SCAN is usually too narrow, so it needn't be nearer the real one than the gap without."], "caution": "The crystal's structure or ground state is in some doubt; see the notes after the results.", "values": {"host_band_gap_eV": 0.91, "stable_charges": [0], "transition_levels": [], "formation_energy_with_fermi_level_at_valence_band_top_eV": {"0": 2.07}, "formation_energy_with_fermi_level_in_mid_gap_eV": 2.07, "growth_for_these_energies": {"favours_the_defect": "most", "chemical_potentials_from_elements_at_0_K_eV": {"Tb": -2.74, "Ga": 0.0}, "in_equilibrium_with": ["the phases into which the crystal would decompose, in its place", "solid GaSb from the Materials Project", "solid TbAs from the Materials Project"]}}, "structure": {"cell": {"a": 11.455}, "sites": [["Ga", "16e", 0.1295, 0.1295, 0.1295], ["Ga", "16e", 0.6247, 0.6247, 0.6247], ["Sb", "4a", 0, 0, 0], ["As", "4b", 0.5, 0.5, 0.5], ["As", "24g", 0.0001, 0.25, 0.25]], "relaxed_in": "r²SCAN", "starting_structure": "an ordered model of a disordered alloy, made by putting other elements into a structure from the Materials Project or the Crystallography Open Database and relaxing it with the learned potential PET-OMat"}, "ground_state": {"method": "r²SCAN", "program": "our DFT code", "energy_above_hull_meV_per_atom": 18, "magnetic_order": "none"}, "notes_on_the_results": {"notes": ["Charges from +2 to −2 were calculated, in a supercell of 64 atoms whose images lie 11.5 Å apart. There, at one mean-value k-point, away from Γ, VASP relaxed 31 defect structures with PBEsol, and then, with r²SCAN, the best at each charge that the defect held. A relaxation stops, often at its first step in the second functional, once it is predicted to gain under 4 meV more in the first or 8 meV in the second, and that gain is counted. One that runs out of steps may have up to 50 meV left. The size correction (after Kumagai and Oba) uses a static permittivity of 13.2, from our DFT code's perturbation theory with r²SCAN. That functional gives this crystal a direct gap of only 0.55 eV, so the permittivity is a rough one, from a coarse k-mesh that avoids the points of high symmetry. Each of two sites of Ga had its own search through the charges. The numbers here are for the site Ga2, on which the defect costs least in r²SCAN, to within 0.1 eV, in mid-gap.", "Aligned by the mean electrostatic potential, HSE06's valence-band top lies 0.16 eV below r²SCAN's, and its conduction-band bottom 0.23 eV above r²SCAN's, whose gap is 0.53 eV with the supercell's settings. These values leave out spin–orbit coupling, which narrows the ground state's gap by 0.14 eV. Unless it is said below, a deep level stays put while those edges move, so its depth changes by that edge's shift.", "With r²SCAN, VASP also relaxed the states that are stable or nearly so in a larger supercell, of 128 atoms whose images lie 16.2 Å apart, and corrected them likewise. That changed their energies by 0.00 eV at 0. The results include those changes, while the structures and any other state's energy are the first cell's. Counting from the valence-band top, the first cell alone gave no level in the gap.", "The defect is neutral at every Fermi level, with no level in the gap.", "At a charge of 0, it has 4 As at 2.71 to 2.75 Å, where Ga had 4 As at 2.48 Å.", "These energies put the crystal 18 meV per atom above its competing phases of other formulas, which is within the functional's error, so it is taken as level with them, which narrows the chemical potentials' range or fixes them.", "The levels on the other site are only for information, and are from r²SCAN's energies in the first supercell, counted from HSE06's valence-band top. On Ga1 it costs 0.37 eV more in mid-gap, and has no level in the gap.", "The remaining notes are on the crystal's structure and ground state.", "Without spin–orbit coupling, a narrow gap in r²SCAN of a compound of Sb, Te, Hg or Tl can be too wide as well as too narrow."]}, "run_times": {"this_property": ["Our DFT code, r²SCAN single point (16 atoms, 3×3×3 k-mesh): 9 s on 4 vCPUs (Intel Xeon Platinum 8488C).", "Our DFT code, HSE06 single point (16 atoms, 4×4×4 k-mesh): 40 s on 16 vCPUs (AMD EPYC).", "Our DFT code, r²SCAN single point with band energies (16 atoms, 4×4×4 k-mesh, bands at 4 k-points): 15 s on 4 vCPUs (Intel Xeon 6975P-C).", "Our DFT code, r²SCAN DFPT permittivity and Born charges with their ground state (16 atoms, 3×3×3 k-mesh): 7.4 min on 4 vCPUs (Intel Xeon Platinum 8175M).", "Our DFT code, r²SCAN DFPT Γ-point phonons with their ground state (16 atoms, 3×3×3 k-mesh): 15 min on 16 vCPUs (AMD EPYC).", "pydefect, finite-size charge corrections, 31 runs: 2 to 3 s each on 4 vCPUs (AMD EPYC), summing to 67 s.", "Its runs, timed or not, include those on the perfect crystal, and any on an element, but not those behind its hull of competing phases."]}}